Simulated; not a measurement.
{"formula": "Au2O3", "space_group": "Fdd2", "property": "lattice thermal conductivity", "of": {"temperature_K": 300}, "method": {"name": "the phonons' Boltzmann equation with three-phonon, four-phonon and isotope scattering, and wave-like tunnelling between branches, on forces from r²SCAN", "program": "The DFT code, phono3py 4.13 and FourPhonon 1.3, with our own scripts for the force constants", "known_error": "In our test of r²SCAN near 300 K on 44 crystals that are bonded in three dimensions, it lay typically 13% above single crystals' measured values and 50% above polycrystals', and one in ten was off by a factor of 2."}, "notes": ["The conductivity is a mean over directions, for the perfect lattice as it is at 0 K, whether or not that survives to this temperature.", "The force constants were fitted to the forces in 142 randomly displaced supercells, with Born charges found by perturbation theory with r²SCAN.", "The strongest bonds set the cubic forces' share, which says little of a loosely held atom.", "The carriers' medians are weighted by the heat that each mode carries, and that of the free path needn't be the product of the other two. These medians follow whichever modes still carry the heat, so more scattering can raise them.", "The carriers' speed along a direction is only its part that way, and the figures that name no direction are of the mean.", "Branches are counted from the lowest at each wavevector.", "The phonons' mesh has 780 wavevectors, and a listed mode's share of the heat is that of all its equivalent wavevectors together. The modes nearest Γ also stand for the longer waves that the mesh misses, so their shares, and those of the lowest frequencies, depend on the mesh.", "Tunnelling between branches is in the conductivity, and is left out of the shares of the heat and of the medians.", "The grains' walls are taken to scatter every phonon. The values by axis within one grain have the bulk crystal's tunnelling.", "Wavevectors q are in the reciprocal axes of the conventional cell.", "The values leave out spin–orbit coupling.", "The remaining notes are on the crystal's structure and ground state.", "In our tests on compounds of Rh, Ir, Pd, Pt or Au with oxygen or a halogen, the gap in r²SCAN was typically 30 to 50% narrower than HSE06's, which may itself be too wide."], "values": {"conductivity_W_per_m_K": 36, "conductivity_by_axis_W_per_m_K": {"a": 51, "b": 38, "c": 19}, "isotopically_pure_conductivity_W_per_m_K": 36, "conductivity_in_100_nm_grains_W_per_m_K": 14, "conductivity_by_axis_within_one_100_nm_grain_W_per_m_K": {"a": 22, "b": 14, "c": 7.7}, "frequency_below_which_heat_is_carried_in_100_nm_grains_cm-1": {"50%": 82, "90%": 152}, "percent_of_heat_by_the_lowest_three_branches_in_100_nm_grains": 56, "lattice_thermal_diffusivity_mm2_per_s": 15, "isochoric_heat_capacity_MJ_per_m3_K": 2.39, "heat_carriers": {"median_free_path_nm": 130, "median_speed_km_per_s": 2.1, "median_lifetime_ps": 61, "percent_of_heat_capacity_that_carries_half_the_heat": 2.6}, "heat_carriers_along_the_best_direction": {"median_speed_km_per_s": 1.8, "median_lifetime_ps": 54, "percent_of_heat_capacity_that_carries_half_the_heat": 2.3}, "heat_carriers_along_the_worst_direction": {"median_speed_km_per_s": 1.3, "median_lifetime_ps": 70, "percent_of_heat_capacity_that_carries_half_the_heat": 1.1}, "frequency_below_which_heat_is_carried_cm-1": {"50%": 60, "90%": 130}, "percent_of_heat_by_frequency_cm-1": {"0 to 20": 6, "20 to 40": 18, "40 to 60": 25, "60 to 80": 17, "80 to 100": 14, "100 to 120": 8, "120 to 140": 5, "140 to 160": 3, "over 160": 4}, "percent_of_heat_by_branch": {"1": 21, "2": 24, "3": 28, "4": 8, "5": 4, "6": 2, "7 to 30": 13}, "modes_that_carry_the_most_heat": [{"branch": 3, "at": "q = (1/5, 1/3, 1/13)", "equivalent_wavevectors": 8, "frequency_cm-1": 52, "speed_km_per_s": 4.1, "lifetime_ps": 100, "percent_of_heat": 2.2}, {"branch": 3, "at": "q = (0, 1/3, 1/13)", "equivalent_wavevectors": 4, "frequency_cm-1": 45, "speed_km_per_s": 4.2, "lifetime_ps": 160, "percent_of_heat": 2.0}, {"branch": 3, "at": "q = (0, 1/3, 0)", "equivalent_wavevectors": 2, "frequency_cm-1": 40, "speed_km_per_s": 4.6, "lifetime_ps": 180, "percent_of_heat": 1.9}, {"branch": 3, "at": "q = (1/5, 1/3, 0)", "equivalent_wavevectors": 4, "frequency_cm-1": 48, "speed_km_per_s": 4.4, "lifetime_ps": 130, "percent_of_heat": 1.9}, {"branch": 3, "at": "q = (1/5, 0, 0)", "equivalent_wavevectors": 2, "frequency_cm-1": 27, "speed_km_per_s": 4.3, "lifetime_ps": 250, "percent_of_heat": 1.5}, {"branch": 2, "at": "q = (1/5, 1/3, 1/13)", "equivalent_wavevectors": 8, "frequency_cm-1": 31, "speed_km_per_s": 2.5, "lifetime_ps": 170, "percent_of_heat": 1.4}, {"branch": 2, "at": "q = (1/5, 0, 0)", "equivalent_wavevectors": 2, "frequency_cm-1": 16, "speed_km_per_s": 2.6, "lifetime_ps": 640, "percent_of_heat": 1.4}, {"branch": 2, "at": "q = (1/5, 1/3, 0)", "equivalent_wavevectors": 4, "frequency_cm-1": 28, "speed_km_per_s": 2.6, "lifetime_ps": 260, "percent_of_heat": 1.3}], "heat_capacity_weighted_anharmonic_linewidth_percent_of_frequency": 0.63, "cubic_forces_at_classical_thermal_displacements_percent_of_harmonic": 13, "four_phonon_percent_of_heat_carrying_phonons_scattering": 5, "tunnelling_percent_of_conductivity": 1}, "structure": {"cell": {"a": 10.539, "b": 12.871, "c": 3.907}, "sites": [["Au", "16b", 0.1168, 0.2045, 0], ["O", "8a", 0, 0, 0.0648], ["O", "16b", 0.0188, 0.3321, 0.1348]], "relaxed_in": "r²SCAN", "starting_structure": "a measured one from the Crystallography Open Database"}, "ground_state": {"method": "r²SCAN", "program": "dft", "energy_above_hull_meV_per_atom": 0, "magnetic_order": "none"}, "notes_on_the_results": {"notes": ["The conductivity would be 5% higher without four-phonon scattering, and 5% higher in the relaxation-time approximation.", "Our own correction for the longest sound waves, which phono3py's mesh samples poorly, gives 10% of the conductivity.", "Tunnelling isn't calculated again for the mean values without four-phonon scattering, with one isotope of each element and in grains, but is held at 0.45 W/(m K).", "By the fitted force constants, the lowest optical mode at Γ is 91 cm⁻¹, moving the atoms mostly along c, with 95% of its kinetic energy on Au; and the lowest mode of the waves that double the cell, at the zone-boundary point q = (0, 1, 0), is 53 cm⁻¹, moving the atoms mostly along c, with 90% of its kinetic energy on Au and 10% on O.", "A separate calculation of its harmonic spectrum, by frozen waves, found no imaginary mode at its own wavevectors."]}, "run_times": {"this_property": ["Drawing of randomly displaced supercells: 1 s on 4 vCPUs (Intel Xeon).", "r²SCAN single point, 88 runs: from 10 s (50 atoms, 9 k-points) to 34 s (50 atoms, 32 k-points) on 16 vCPUs (AMD EPYC), summing to 23 min.", "r²SCAN single point, 58 runs: from 15 s (30 atoms, 12 k-points) to 31 s (40 atoms, 12 k-points) on 4 vCPUs (AMD EPYC), summing to 23 min.", "r²SCAN DFPT permittivity and Born charges with their ground state (10 atoms, 160 k-points, further k-points of its own for the field's response): 16 s on 16 vCPUs (AMD EPYC).", "phono3py and FourPhonon, phonon Boltzmann transport with three-phonon scattering and randomly sampled four-phonon processes, after a fit of force constants to given forces (10 atoms, 780 three-phonon q-points): 2.5 min on 16 vCPUs (Intel Xeon).", "Together these used 8.5 vCPU-hours."]}}